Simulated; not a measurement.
{"formula": "Y2PtZn", "space_group": "Fm-3m", "property": "relaxed structure and formation energy", "method": {"name": "r²SCAN", "program": "dft", "known_error": "On alloys and other crystals with few anions or none in our tests, it missed measured formation enthalpies by 0.05 eV per atom and volumes by 1.5% on average. Its competing phases and elements may have used any of our builds. Put on one zero, their energies agreed within 0.13 meV per atom in nine of ten, but about one magnetic run in fifty ended in another state."}, "notes": ["A learned potential took the relaxation's first steps, and DFT finished it. No distortion of lower symmetry was looked for, except any that an order of spins or orbitals brings, so the crystal may be unstable against one.", "The values with spin–orbit coupling rest on a further run, with no atom moved. All the others leave it out.", "The hull is built from a list of measured and predicted phases of these elements, in the same method. Most of those were relaxed by a learned potential and then loosely by DFT, which in a few left the potential's cell as it was.", "In our tests the cohesive energies of 22 transition metals missed by 0.4 eV per atom on average, and a compound carries its elements' errors in proportion.", "The states at the Fermi level are averaged over about 0.1 eV.", "The formation energy is relative to hcp Y (ferromagnetic in r²SCAN, unlike the real metal; the moments lower that metal by about 40 meV per Y atom), fcc Pt and hcp Zn.", "The relaxed crystal is itself among the listed phases, one from the Materials Project."], "values": {"formation_energy_eV_per_atom": -0.843, "energy_above_hull_meV_per_atom": 41, "cohesive_energy_eV_per_atom": 4.69, "band_gap_eV": 0.0, "states_at_fermi_level_per_eV_per_atom": 0.45, "unenhanced_sommerfeld_coefficient_mJ_per_K2_per_mol_of_atoms": 1.07, "density_g_per_cm3": 8.39, "volume_Å3_per_atom": 21.68, "magnetic_order": "none", "formation_energy_with_spin_orbit_eV_per_atom": -0.835, "band_gap_with_spin_orbit_eV": 0.0, "states_at_fermi_level_with_spin_orbit_per_eV_per_atom": 0.41, "dimensions_of_bonding": 3, "is_polar": false, "nearest_neighbours_Å": {"Y–Pt": 3.04, "Y–Zn": 3.04}, "neighbours": {"Y": "4 Zn at 3.04 Å, 4 Pt at 3.04 Å and 6 Y at 3.51 Å", "Pt": "8 Y at 3.04 Å [cube]", "Zn": "8 Y at 3.04 Å [cube]"}, "shortest_distances_of_other_pairs_Å": {"Pt–Zn": 3.51}, "lowest_mixture_of_other_formulas": [{"formula": "Y5Pt3", "space_group": "P4/ncc", "share_of_atoms": 0.444, "formation_energy_eV_per_atom": -1.088, "structure_is_from": "Alexandria"}, {"formula": "YZn2", "space_group": "Imma", "share_of_atoms": 0.333, "formation_energy_eV_per_atom": -0.453, "structure_is_by_analogy": true}, {"formula": "Y4Pt3Zn", "space_group": "Pmm2", "share_of_atoms": 0.222, "formation_energy_eV_per_atom": -1.117, "structure_is_from": "Alexandria"}], "energy_above_that_mixture_meV_per_atom": 39}, "structure": {"cell": {"a": 7.027}, "sites": [["Y", "8c", 0.25, 0.25, 0.25], ["Pt", "4a", 0, 0, 0], ["Zn", "4b", 0.5, 0.5, 0.5]], "relaxed_in": "r²SCAN", "before_relaxation": {"source": "a calculated one from the Alexandria database", "space_group": "Fm-3m", "cell": {"a": 7.067}, "sites": [["Y", "8c", 0.25, 0.25, 0.25], ["Pt", "4a", 0, 0, 0], ["Zn", "4b", 0.5, 0.5, 0.5]]}}, "notes_on_the_results": {"notes": ["The crystal lies 41 meV per atom above another structure of this formula, one from Alexandria in space group P2_1/m. That structure has a formation energy of −0.884 eV per atom and 22.6 Å³ per atom, and is listed with 8 atoms in its primitive cell. On its own mesh of k-points, that structure's gap is zero in r²SCAN.", "No lower state came from starting with parallel spins."]}, "run_times": {"relaxation_and_ground_state": ["The learned potential PET-MAD, first guess at the structure, which DFT may not use (4 atoms): 12 s on 4 vCPUs (AMD EPYC).", "r²SCAN single point, 4 runs (4 atoms): from 5 s (7×7×7 k-mesh, light settings) to 8 s (7×7×7 k-mesh, spin-polarised, light settings) on 4 vCPUs (Intel Xeon), summing to 27 s.", "r²SCAN relaxation, 2 runs (4 atoms, 4 steps): 9 s (432 k-points) and 16 s (14×14×14 k-mesh) on 4 vCPUs (Intel Xeon).", "r²SCAN single point with band energies (4 atoms, 8×8×8 k-mesh, bands at 96 k-points): 7 s on 4 vCPUs (Intel Xeon).", "r²SCAN single point with density of states (4 atoms, 12×12×12 k-mesh): 13 s on 4 vCPUs (Intel Xeon).", "r²SCAN+SOC single point with density of states (4 atoms, 12×12×12 k-mesh): 15 s on 16 vCPUs (Intel Xeon).", "Together these used 9.6 vCPU-minutes."]}}